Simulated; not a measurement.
{"formula": "Zn5TeSe4", "space_group": "I-4m2", "property": "vacancy", "of": {"defect": "Se vacancy", "site": ["Se", "4f", 0, 0.5, 0.6451], "charge": 0}, "method": {"name": "r²SCAN supercell, relaxed in a fixed cell", "program": "dft", "known_error": "In 25 pure metals the vacancy's energy was 0.3 eV from the measured one on average and up to 1.1 eV off, and five vacancies other than O's in compounds with a gap were 0.2 to 1.1 eV too low; no alloy or metallic compound was checked, and of magnetic compounds only two oxides, whose O vacancies were 0.3 and 0.9 eV too high."}, "notes": ["It is in a supercell of 90 atoms that repeats every 12.2 Å.", "In the compound the chemical potential of Se is at most its element's, and wherever it is lower, the vacancy costs less by as much.", "Only the neutral defect was calculated, though in a crystal with a gap a charged one may cost less.", "An element's sites are numbered in the order in which the structure lists them.", "The values leave out spin–orbit coupling.", "The remaining notes are on the crystal's structure and ground state.", "The gap in r²SCAN is typically 20 to 30% too narrow, by our tests.", "With spin–orbit coupling a gap in r²SCAN is usually too narrow, so it needn't be nearer the real one than the gap without."], "values": {"formation_energy_with_its_atom_put_in_its_element_eV": 3.84, "the_same_with_no_atom_moved_eV": 4.56, "element_as": "trigonal Se (space group P3_121)", "change_of_net_moment_muB": 0.0}, "structure": {"cell": {"a": 4.078, "c": 28.681}, "sites": [["Zn", "2a", 0, 0, 0], ["Zn", "4e", 0, 0, 0.1937], ["Zn", "4e", 0, 0, 0.4033], ["Te", "2c", 0, 0.5, 0.25], ["Se", "4f", 0, 0.5, 0.0483], ["Se", "4f", 0, 0.5, 0.6451]], "relaxed_in": "r²SCAN", "starting_structure": "a calculated one from the Materials Project"}, "ground_state": {"method": "r²SCAN", "program": "dft", "energy_above_hull_meV_per_atom": 15, "magnetic_order": "none"}, "notes_on_the_results": {"notes": ["Of the sites that DFT relaxed, the cheapest is Se2.", "Relaxing moves the nearest atoms: 4 Zn by between 0.72 Å inwards and 0.61 Å outwards. The only distance that shortens by 0.4 Å or more, to under 3.6 Å, is Zn–Zn, from 4.01 to 2.51 Å.", "The crystal's gap in r²SCAN is 1.58 eV, and the vacancy leaves no level deep in it, and no free electrons or holes. Its filled levels lie in the valence band or near it, so any electrons that it frees lie that low, which doesn't rule out a deep donor.", "A learned potential (PET-OMat) gave DFT its first guesses. It also pushed the atoms around this vacancy to look for other minima, and the lowest that it reached in that way led DFT to the form that counts. Such a search can miss a still lower one. Also relaxed: Se2 from its first guess, 0.16 eV higher (its largest move is Zn's 0.79 Å and its shortest new contact is Zn–Zn at 2.54 Å); Se1 from a pushed guess, 0.22 eV higher (its largest move is Zn's 0.78 Å and its shortest new contact is Zn–Zn at 2.81 Å); Se1 from its first guess, 0.42 eV higher (its largest move is Zn's 0.38 Å)."]}, "run_times": {"this_property": ["The learned potential PET-OMat, relaxations of a supercell with a vacancy (89 atoms, 2 defect positions): 63 s on 16 vCPUs (AMD EPYC).", "r²SCAN relaxation in a fixed cell, 6 runs (9 k-points): from 82 s (89 atoms, 4 steps) to 2.7 min (89 atoms, 5 steps) on 16 vCPUs (AMD EPYC), summing to 12 min.", "r²SCAN relaxation in a fixed cell (89 atoms, 9 k-points, 12 steps): 10 s on one H100 GPU.", "r²SCAN single point, 12 runs (89 atoms, 9 k-points): from 65 s to 2.8 min (both of those: spin-polarised) on 16 vCPUs (AMD EPYC), summing to 24 min.", "r²SCAN single point, 4 runs: from 11 s (10 atoms, 81 k-points) to 5.9 min (89 atoms, 9 k-points) on 4 vCPUs (Intel Xeon), summing to 14 min.", "Together these used 11 vCPU-hours and 10 s of an H100.", "Its runs, timed or not, include those on the perfect crystal, but not any shared ones behind its element's energy."]}}